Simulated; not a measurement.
{"formula": "GaS", "space_group": "R-3m", "property": "band gap", "method": {"name": "HSE06, without phonons or spin–orbit coupling, but for the values that name the coupling", "program": "dft", "known_error": "In our tests on 150 semiconductors to which it gave 1 to 4 eV, HSE06 missed the measured gap by 0.3 eV on average, and was up to about 1 eV too narrow in ionic ones."}, "notes": ["Coordinates of k are in the reciprocal axes of the conventional cell.", "The remaining notes are on the crystal's structure and ground state.", "A real form can lie above another if it is made at high pressure or temperature. DFT can also misrank two forms, as r²SCAN puts rutile above anatase, and hcp Co above bcc."], "structure": {"cell": {"a": 3.588, "c": 23.256}, "sites": [["Ga", "6c", 0, 0, 0.0523], ["S", "6c", 0, 0, 0.2351]], "relaxed_in": "r²SCAN+rVV10", "starting_structure": "a calculated one from the Materials Project"}, "values": {"band_gap_eV": 2.41, "gap_type": "indirect", "valence_top_at": "zone-boundary point k = (0, 0, 1.5)", "conduction_bottom_at": "zone-boundary point k = (0, 0.5, 1)", "least_direct_gap_eV": 2.59, "least_direct_gap_at": "zone-boundary point k = (0, 0, 1.5)", "band_gap_with_spin_orbit_eV": 2.41}, "measured": ["Measured on GaS (3-layer polytype, R-3m): band gap 2.55 eV (film, room-temperature photoluminescence)."], "ground_state": {"method": "r²SCAN+rVV10", "program": "dft", "energy_above_hull_meV_per_atom": 6, "band_gap_eV": 1.94, "magnetic_order": "none"}, "notes_on_the_results": {"notes": ["Spin–orbit coupling doesn't change the gap in r²SCAN on this structure, and so is taken not to change HSE06's.", "The remaining notes are on the crystal's structure and ground state.", "The crystal lies 6 meV per atom above another structure of this formula, a measured one (COD 9008966) in space group P6_3/mmc."]}, "run_times": {"this_property": ["HSE06 single point with band energies (4 atoms, 100 k-points, bands at 2 k-points): 9 s on 16 vCPUs (Intel Xeon).", "r²SCAN single point, 2 runs (4 atoms): 2 s (100 k-points) and 4 s (512 k-points) on 4 vCPUs (AMD EPYC).", "r²SCAN single point with band energies, 2 runs (4 atoms, 100 k-points): 3 s (bands at 94 k-points) and 5 s (bands at 25 k-points) on 4 vCPUs (AMD EPYC).", "r²SCAN+SOC single point with band energies (4 atoms, 100 k-points, with a search for the band edges): 30 s on 4 vCPUs (AMD EPYC).", "Together these used 5.3 vCPU-minutes.", "Of these, the runs added for a study of the band edges with spin–orbit coupling used 2.9 vCPU-minutes."]}}